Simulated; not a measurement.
{"formula": "BaCuTeF", "space_group": "P4/nmm", "property": "the band gap in LAK, TASK, mTASK or HLE17, semilocal stand-ins for a hybrid", "method": {"name": "a meta-GGA made for gaps, starting from the crystal as relaxed in r²SCAN", "program": "VASP 6.6.1", "settings": {"functional": "HLE17"}, "run_in": "HLE17", "in_general": "Each meta-GGA is self-consistent on the ground state's structure and magnetic order, without spin–orbit coupling. Against measured gaps, our mean signed errors for s–p semiconductors and for insulators over 4.5 eV were: TASK +0.1 and −0.5 eV, mTASK +0.4 and +0.5, LAK −0.2 and −2.4, HLE17 −0.3 and −1.7, and r²SCAN −0.6 and −2.5. All were low for oxides with empty d shells, and TASK averaged −0.7 in oxides and fluorides. VASP gives the levels, and our own scripts find the band edges. Any check in GPAW calls Libxc through a wrapper of our own for LAK and HLE17, and makes some of its PAW files afresh.", "caveats": ["HLE17's authors scaled its exchange and correlation empirically, partly to match semiconductors' measured band gaps, and this crystal may have been among those used."]}, "values": {"band_gap_in_HLE17_in_eV": 1.81, "excess_of_the_least_direct_gap_over_the_band_gap_in_HLE17_in_eV": 0}, "structure": {"origin_choice": 2, "cell": {"a": 4.422, "c": 9.415}, "sites": [["Ba", "2c", 0.25, 0.25, 0.3433], ["Cu", "2a", 0.75, 0.25, 0], ["Te", "2c", 0.25, 0.25, 0.8401], ["F", "2b", 0.75, 0.25, 0.5]], "relaxed_in": "r²SCAN", "starting_structure": "a calculated one from the Materials Project"}, "notes_on_the_results": {"notes": ["Band gap in HLE17, by VASP, on the structure that r²SCAN gave: 1.81 eV, direct, at Γ.", "Band gap in r²SCAN itself, by our DFT code in the ground state: 1.23 eV, direct, at Γ."]}, "run_times": {"this_calculation": ["VASP, HLE17 ground state and band-edge search (8 atoms, 75 k-points): 3.1 min on 16 vCPUs (Intel Xeon)."]}}